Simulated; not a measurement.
{"material": "amorphous SiO₂/largely crystalline HfO₂ with an oxide layer of Hg, at 3.6×10¹⁴ cations/cm²", "family": "thinner and thicker dipole layers between amorphous silica and largely crystalline hafnia", "design": {"dopant": "Hg", "codopant": null, "share": 50, "cations": 4}, "added_cations_1e14_per_cm2": {"Hg": 3.63}, "method": "Learned potentials made this structure. NEP89 quenched the two films, and PET-MAD relaxed them, and then, with every mass set to 25 u, melted the middle of the stack at 5000 K, held it at 3200 K for 4.5 ps, cooled it to 1400 K in 9 ps and then to 100 K, and relaxed it. r²SCAN at 500 eV (PAW, Γ point, dipole correction) then relaxed it for up to 12 steps, towards 0.12 eV/Å. Atoms tagged 0 stayed where the potentials put them, and those tagged 2 moved as one body. The undoped stacks' and crystalline oxides' values were calculated beforehand in the DFT code, with the same PAW files. A threshold shift is the vacuum step of a blank, which is the same stack with a layer of HfO₂, less this stack's. The blank's layer has as many cations as this one. What HSE06 adds to the blank is taken from a blank with eight. No cell was tested for whether bonds still join the silica to the hafnia.", "check_against_measurements": "At this dose the method failed its check. With La, Al and Y, mean shifts from the blank were 0.165 V off, where predicting no shift gives 0.166, though the three came out in the measured order. From the stack with no layer, which wasn't the check's zero, they were 0.05 V off. The measured values were interpolated or scaled from other doses, and the other elements and quantities are unchecked at this one. No measured shift was compared for Hg.", "limits": "There is no silicon channel, gate metal or fixed charge, and the layer was put at the interface by hand. The potentials have no explicit long-range electrostatics. PET-MAD's energies favour large dipoles more than r²SCAN's do, so it probably exaggerates differences between layers. The slab's free faces can set its gap. The melt's height is fixed by an assumed volume for each oxide, which the added thickness mostly repeats.", "note": "This is one small glass. Its step scatters from glass to glass by 0.6 to 1.2 V, depending on the layer, so only the mean of many is a prediction. A state's shares are as the DFT code divides it among the atoms, and another division would give other shares.", "zero_of_the_shifts": "The blank only adds HfO₂ to HfO₂, which should shift nothing, yet its vacuum step lies 0.21 ± 0.05 V from that of the stack with no layer, for an unknown cause. So the zero of these shifts is unsure by about that much, and those from the blank were mostly more negative than the measured ones.", "threshold_shift_of_all_cells_V": {"mean": -0.625, "standard_error": 0.087, "cells": 96, "mean_from_the_stack_with_no_layer": -0.365}, "r2SCAN": {"vacuum_step_hafnia_less_silica_eV": -0.857, "slab_gap_eV": 2.79, "highest_filled_state_shares": {"Si": 0.01, "O": 0.9, "Hf": 0.03, "Hg": 0.05}, "lowest_empty_state_shares": {"Si": 0.04, "O": 0.51, "Hf": 0.02, "Hg": 0.43}, "threshold_shift_V": -0.544, "largest_force_left_eV_per_angstrom": 0.097, "dopants": {"Hg": {"effective_coordination_number": 2.53, "oxygen_bond_angstrom": 2.095, "share_of_its_oxygens_on_Si": 0.78, "share_of_its_oxygens_on_Hf": 0.33}}, "Si_O_Si_bridges": 38, "oxygens_on_one_Si": 20, "O_O_bonds": 0}, "structure_from_the_learned_potentials": {"cell_angstrom": [10.5, 10.5, 28.0], "elements": "Si O O Si Si Si Si O O Si Si O Si O O O O O O Si O O Si O O O O Si O Si O Si O O O O O O Si O O O Si O Si O Si Si O Si O Si Si O O Si O O O O O O O Si O Si O O O O O O O O O Hf Hf Hf O O O Hf O Hf O Hf O Hf Hf Hf O O O Hf O O Hf Hf O O Hf Hf O O O Hf O O Hf O O Hf O O O O O Hf Hf O O Hf O O Hf O O Hf Hf O O O O O O O O O O O Hf O O O Hg Hg O O Hg Hg O O", "tags": "00011000001101010111011001100101111101110100111110001101111001001010101012121222221222212211211211212121112211121121212211221222211121121121112211111111", "positions_angstrom": [[0.76, 0.581, 5.969], [4.452, 4.374, 8.135], [8.65, 3.185, 6.858], [2.815, 5.696, 13.481], [9.149, 4.156, 10.616], [4.683, 7.5, 6.668], [5.706, 1.906, 6.062], [0.191, 9.733, 6.676], [2.17, 0.05, 5.316], [8.631, 1.666, 6.269], [5.087, 8.155, 9.201], [4.24, 7.744, 10.522], [9.533, 9.768, 7.818], [1.354, 5.028, 13.808], [4.379, 6.017, 6.056], [2.655, 6.404, 12.044], [1.183, 1.844, 6.894], [1.567, 10.223, 11.384], [10.379, 4.755, 11.585], [10.063, 1.808, 13.762], [5.341, 3.475, 5.797], [5.456, 9.757, 9.161], [6.997, 2.991, 16.124], [3.704, 10.429, 7.572], [3.813, 7.754, 8.024], [3.459, 6.672, 14.562], [9.856, 8.742, 11.585], [9.352, 4.511, 7.462], [2.787, 3.875, 6.158], [0.955, 4.944, 17.986], [4.206, 8.718, 5.678], [10.352, 4.814, 13.22], [10.346, 9.838, 9.242], [9.374, 5.969, 13.769], [8.865, 0.787, 13.311], [5.69, 2.804, 11.747], [7.197, 1.58, 5.519], [8.796, 2.666, 10.929], [3.216, 4.351, 9.232], [3.894, 4.423, 13.605], [8.646, 0.603, 7.511], [3.63, 3.808, 10.695], [1.56, 3.396, 7.106], [2.054, 3.38, 8.651], [2.762, 7.017, 10.564], [2.374, 4.759, 18.777], [0.538, 9.213, 10.589], [2.632, 10.247, 15.525], [1.53, 7.984, 10.187], [7.62, 7.162, 7.817], [9.89, 1.242, 5.276], [4.726, 0.668, 8.602], [4.231, 2.395, 11.174], [6.608, 6.981, 16.39], [8.622, 8.436, 7.814], [2.167, 0.534, 12.637], [6.598, 7.315, 9.218], [4.218, 1.445, 9.874], [3.379, 1.558, 12.254], [9.582, 4.357, 9.058], [0.354, 4.46, 6.827], [7.926, 5.265, 10.924], [4.675, 0.869, 5.342], [4.265, 4.461, 6.511], [0.997, 1.553, 13.098], [3.661, 10.243, 5.946], [2.656, 5.823, 9.484], [8.454, 5.859, 7.233], [1.355, 6.42, 17.341], [5.608, 1.663, 7.679], [8.493, 2.832, 16.87], [6.298, 7.531, 6.93], [10.186, 5.238, 18.982], [6.405, 1.55, 22.722], [7.229, 8.322, 18.716], [4.967, 1.549, 21.196], [8.264, 0.125, 15.401], [10.222, 5.044, 21.192], [6.079, 10.298, 20.909], [8.85, 5.043, 22.66], [3.553, 6.804, 20.717], [10.217, 1.549, 21.193], [3.997, 4.292, 16.499], [4.964, 8.55, 21.202], [3.551, 10.302, 20.714], [7.552, 10.298, 22.294], [8.811, 3.289, 20.709], [3.184, 6.726, 18.615], [7.555, 6.797, 22.294], [7.555, 3.294, 22.292], [8.178, 8.841, 14.576], [2.1, 8.492, 18.598], [3.593, 8.554, 22.674], [7.909, 2.994, 18.808], [2.255, 1.338, 15.829], [8.805, 6.799, 20.709], [3.259, 10.344, 18.635], [8.237, 10.152, 18.674], [1.153, 8.549, 22.721], [4.81, 5.218, 19.125], [2.302, 6.799, 22.299], [5.693, 8.546, 17.322], [6.088, 3.297, 20.901], [9.52, 10.226, 17.076], [4.265, 7.027, 17.007], [4.212, 3.536, 18.329], [0.838, 3.297, 20.901], [6.41, 5.045, 22.722], [0.231, 1.699, 17.219], [6.363, 6.456, 13.89], [6.094, 3.019, 17.52], [2.304, 3.297, 22.295], [6.656, 4.35, 15.328], [6.939, 10.068, 16.874], [0.831, 6.799, 20.908], [4.625, 8.65, 19.035], [0.829, 10.3, 20.908], [8.458, 6.656, 18.616], [2.3, 10.3, 22.298], [8.845, 8.549, 22.664], [1.39, 9.289, 15.888], [5.021, 5.769, 15.516], [3.595, 1.549, 22.67], [3.56, 3.295, 20.713], [8.093, 6.956, 14.963], [6.08, 6.8, 20.91], [1.158, 5.046, 22.721], [10.216, 8.55, 21.194], [4.971, 5.046, 21.197], [7.532, 5.002, 18.753], [9.71, 1.704, 18.973], [9.847, 8.506, 19.061], [8.801, 10.3, 20.707], [4.299, 1.549, 18.968], [3.89, 9.89, 16.581], [6.405, 8.548, 22.724], [6.951, 1.688, 15.145], [9.3, 7.104, 16.754], [1.152, 1.552, 22.723], [7.149, 1.218, 19.132], [0.47, 8.331, 17.353], [9.757, 3.386, 13.74], [3.599, 5.048, 22.666], [8.845, 1.544, 22.667], [6.264, 4.814, 12.591], [7.33, 1.686, 12.287], [0.761, 3.626, 17.091], [1.569, 0.675, 18.22], [8.806, 7.094, 11.213], [3.07, 2.88, 14.755], [10.07, 1.298, 15.299], [2.788, 10.171, 13.876]]}, "structure_after_r2SCAN": {"cell_angstrom": [10.5, 10.5, 28.0], "elements": "Si O O Si Si Si Si O O Si Si O Si O O O O O O Si O O Si O O O O Si O Si O Si O O O O O O Si O O O Si O Si O Si Si O Si O Si Si O O Si O O O O O O O Si O Si O O O O O O O O O Hf Hf Hf O O O Hf O Hf O Hf O Hf Hf Hf O O O Hf O O Hf Hf O O Hf Hf O O O Hf O O Hf O O Hf O O O O O Hf Hf O O Hf O O Hf O O Hf Hf O O O O O O O O O O O Hf O O O Hg Hg O O Hg Hg O O", "tags": "00011000001101010111011001100101111101110100111110001101111001001010101012121222221222212211211211212121112211121121212211221222211121121121112211111111", "positions_angstrom": [[0.76, 0.581, 5.969], [4.452, 4.374, 8.135], [8.65, 3.185, 6.858], [2.604, 5.662, 13.448], [9.012, 4.155, 10.577], [4.683, 7.5, 6.668], [5.706, 1.906, 6.062], [0.191, 9.733, 6.676], [2.17, 0.05, 5.316], [8.631, 1.666, 6.269], [5.068, 8.147, 9.213], [4.207, 7.717, 10.525], [9.533, 9.768, 7.818], [1.125, 5.055, 13.8], [4.379, 6.017, 6.056], [2.53, 6.346, 11.992], [1.183, 1.844, 6.894], [1.478, 10.212, 11.386], [10.21, 4.701, 11.604], [9.859, 1.75, 13.761], [5.341, 3.475, 5.797], [5.434, 9.756, 9.181], [6.652, 2.876, 16.097], [3.704, 10.429, 7.572], [3.813, 7.754, 8.024], [3.252, 6.662, 14.508], [9.812, 8.696, 11.56], [9.352, 4.511, 7.462], [2.787, 3.875, 6.158], [0.587, 4.885, 17.97], [4.206, 8.718, 5.678], [10.131, 4.777, 13.23], [10.318, 9.849, 9.244], [9.118, 5.912, 13.766], [8.685, 0.72, 13.262], [5.558, 2.763, 11.786], [7.197, 1.58, 5.519], [8.568, 2.679, 10.842], [3.206, 4.364, 9.219], [3.643, 4.37, 13.626], [8.646, 0.603, 7.511], [3.582, 3.82, 10.688], [1.56, 3.396, 7.106], [2.054, 3.38, 8.651], [2.717, 7.007, 10.542], [2.002, 4.678, 18.758], [0.49, 9.189, 10.578], [2.348, 10.225, 15.544], [1.505, 7.992, 10.153], [7.62, 7.162, 7.817], [9.89, 1.242, 5.276], [4.726, 0.668, 8.602], [4.108, 2.381, 11.173], [6.285, 6.955, 16.318], [8.622, 8.436, 7.814], [2.012, 0.54, 12.648], [6.583, 7.326, 9.213], [4.186, 1.441, 9.868], [3.2, 1.572, 12.221], [9.582, 4.357, 9.058], [0.354, 4.46, 6.827], [7.813, 5.288, 10.85], [4.675, 0.869, 5.342], [4.265, 4.461, 6.511], [0.804, 1.511, 13.111], [3.661, 10.243, 5.946], [2.639, 5.837, 9.432], [8.454, 5.859, 7.233], [0.994, 6.364, 17.338], [5.608, 1.663, 7.679], [8.141, 2.702, 16.848], [6.298, 7.531, 6.93], [9.815, 5.169, 18.965], [5.987, 1.467, 22.714], [6.863, 8.244, 18.699], [4.549, 1.466, 21.188], [7.969, 0.063, 15.371], [9.804, 4.961, 21.184], [5.661, 10.215, 20.902], [8.432, 4.96, 22.652], [3.135, 6.721, 20.709], [9.799, 1.465, 21.185], [3.656, 4.257, 16.5], [4.547, 8.467, 21.194], [3.133, 10.219, 20.706], [7.134, 10.214, 22.286], [8.394, 3.206, 20.701], [2.825, 6.645, 18.594], [7.137, 6.714, 22.287], [7.138, 3.211, 22.284], [7.917, 8.796, 14.514], [1.742, 8.418, 18.58], [3.176, 8.471, 22.666], [7.536, 2.899, 18.79], [1.971, 1.312, 15.877], [8.387, 6.716, 20.702], [2.896, 10.262, 18.643], [7.882, 10.072, 18.65], [0.735, 8.466, 22.713], [4.431, 5.13, 19.114], [1.884, 6.716, 22.291], [5.343, 8.481, 17.308], [5.67, 3.214, 20.893], [9.204, 10.158, 17.056], [3.95, 6.947, 17.011], [3.853, 3.458, 18.309], [0.421, 3.213, 20.893], [5.993, 4.962, 22.714], [-0.115, 1.628, 17.227], [6.138, 6.357, 13.844], [5.735, 2.908, 17.486], [1.886, 3.214, 22.288], [6.315, 4.246, 15.324], [6.639, 9.973, 16.826], [0.414, 6.716, 20.9], [4.258, 8.574, 19.024], [0.412, 10.217, 20.9], [8.095, 6.58, 18.597], [1.882, 10.217, 22.29], [8.428, 8.466, 22.657], [1.102, 9.257, 15.873], [4.736, 5.702, 15.508], [3.177, 1.466, 22.663], [3.142, 3.212, 20.705], [7.821, 6.924, 14.94], [5.662, 6.717, 20.903], [0.741, 4.963, 22.714], [9.798, 8.466, 21.186], [4.553, 4.963, 21.19], [7.169, 4.924, 18.7], [9.332, 1.624, 18.961], [9.478, 8.435, 19.043], [8.384, 10.216, 20.7], [3.913, 1.474, 18.963], [3.59, 9.838, 16.596], [5.988, 8.465, 22.716], [6.635, 1.596, 15.083], [8.963, 7.058, 16.737], [0.735, 1.469, 22.715], [6.775, 1.122, 19.111], [0.129, 8.308, 17.341], [9.56, 3.332, 13.74], [3.181, 4.965, 22.658], [8.427, 1.46, 22.659], [6.082, 4.724, 12.596], [7.189, 1.609, 12.217], [0.378, 3.568, 17.074], [1.197, 0.58, 18.227], [8.728, 7.075, 11.184], [2.796, 2.845, 14.786], [9.799, 1.231, 15.289], [2.612, 10.197, 13.911]]}, "run_times": ["melt and quench of 2 cells with the learned potential PET-MAD, 64 runs (152 atoms): 1,968 to 5,319 s each on 4 vCPUs (AMD EPYC, Intel Xeon).", "r²SCAN relaxation, 122 runs (152 atoms): 125 to 1,780 s each on 16 vCPUs (AMD EPYC, Intel Xeon).", "HSE06 single point, 4 runs (152 atoms): 335 to 426 s each on 16 vCPUs (AMD EPYC)."]}